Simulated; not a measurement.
{"formula": "LaCr4C4", "space_group": "I4/m", "property": "plasma frequency and Fermi velocity", "method": {"name": "r²SCAN", "program": "The DFT code and BoltzTraP2 26.3.1", "known_error": "In our tests on 28 metals, its plasma frequencies missed the measured ones by 13% in the median and were mostly too high, most of all in the magnets Fe and FeSn, at 1.7 and 2.6 times the measured."}, "notes": ["BoltzTraP2 interpolated the bands from 791 irreducible k-points. The sums over the Fermi surface are at 300 K, without spin–orbit coupling. The plasma frequency is Drude's, unscreened. All electrons are taken to have one mean free path λ, which isn't calculated. Correlations that make electrons heavier are left out.", "These are the figures of the magnetic order that is given, and can change much with that order.", "The remaining notes are on the crystal's structure and ground state.", "r²SCAN puts the magnetic metals Cr, Fe and Co too low in energy beside many of their compounds, so one that has been made can seem unstable, most of all where that element is among its competing phases.", "r²SCAN can give a metal moments that are too large, or that the real one lacks, and can choose the wrong order."], "caution": "The crystal's structure or ground state is in some doubt; see the notes after the results.", "structure": {"cell": {"a": 7.914, "c": 3.321}, "sites": [["La", "2a", 0, 0, 0], ["Cr", "8h", 0.1783, 0.3649, 0], ["C", "8h", 0.2435, 0.6006, 0]], "relaxed_in": "r²SCAN", "starting_structure": "a calculated one from the Open Quantum Materials Database"}, "values": {"plasma_frequency_eV": 1.78, "rms_fermi_velocity_1e5_m_per_s": 1.82, "resistivity_times_mean_free_path_1e-16_ohm_m2": 30.3, "lowest_plasma_frequency_eV": 1.65, "highest_plasma_frequency_eV": 2.01, "resistivity_times_mean_free_path_along_best_axis_1e-16_ohm_m2": 23.2, "resistivity_times_mean_free_path_along_worst_axis_1e-16_ohm_m2": 35.8}, "ground_state": {"method": "r²SCAN", "program": "dft", "energy_above_hull_meV_per_atom": 26, "magnetic_order": "antiferromagnetic"}, "notes_on_the_results": {"notes": ["The plasma frequency is 1.65 eV in the ab plane and 2.01 along c, with a root mean square of 1.78. On their own k-mesh, these sums have 0.42 states per eV and atom at the Fermi level.", "The resistivity times λ is 35.8 × 10⁻¹⁶ Ω m² in the ab plane and 23.2 along c, with a harmonic mean of 30.3.", "The remaining notes are on the crystal's structure and ground state.", "In its magnetic order, a distortion strains the crystal by up to 1.0% and shifts atoms by up to 0.04 Å, which is averaged out in the structure that is given."]}, "run_times": {"this_property": ["r²SCAN single point with band energies, 6 runs (18 atoms, 648 k-points, spin-polarised): from 60 s (bands at 396 k-points) to 96 s (bands at 320 k-points) on 16 vCPUs (AMD EPYC), summing to 7.7 min.", "BoltzTraP2, band interpolation and Boltzmann transport, 3 runs (18 atoms, 14 bands): from 7 s (263 irreducible k-points) to 13 s (791 irreducible k-points) on 4 vCPUs (AMD EPYC), summing to 28 s.", "Together these used 2.1 vCPU-hours."]}}